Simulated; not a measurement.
{"formula": "HfFe4B2", "space_group": "P4_2/mnm", "property": "orbital make-up of the electronic states", "method": {"name": "r²SCAN, with Löwdin's projections of the states", "program": "our DFT code", "known_error": "In our tests on 61 crystals, our DFT code and VASP agreed within 0.05 eV on a centre and 1 point on a share nine times in ten, but another choice of orbitals often changes a share by 10 to 60% of itself, and typically moves a centre by 0.1 eV, or by 0.3 for an early metal's d and 0.7 for a metal's p."}, "notes": ["Our DFT code projects the states on free atoms' orbitals, made orthogonal by Löwdin's method, and our own script averages over energy, so counts and shares are approximate.", "A shell's centre is the mean energy of the middle 80% of its filled states, over all its element's atoms, and its marks are the means around their 10% and 90% points. Its count includes its share of the bonds, so a formally empty shell has one too.", "Energies are from the Fermi level, and states are counted down to −12 eV, or −17 for Hf 5d and B 2p. A shell may have gaps between its marks, so its centre is a mean and needn't be a level. Weight in a distant band can pull a mark far out, and the centre too.", "Densities of states are of both spins, and are converged to about 5%, except beside narrow peaks and in dips. Those at the Fermi level are averaged over about 0.1 eV, so beside a steep edge they take in its tail.", "The rest of the states lies in shells that aren't named, such as most elements' outer s, or in no orbital, as between the atoms. Most metals' empty p shells aren't projected on, so their neighbours' counts and shares take in part of that weight.", "These states are calculated without spin–orbit coupling, which would split Hf 5d.", "The remaining notes are on the crystal's structure and ground state.", "r²SCAN puts the magnetic metals Cr, Fe and Co too low in energy beside many of their compounds, so one that has been made can seem unstable, most of all where that element is among its competing phases.", "r²SCAN can give a metal moments that are too large, or that the real one lacks, and can choose the wrong order."], "values": {"filled_shells": {"Hf 5d": {"electrons_per_atom": 3.1, "centre_eV": -3.0, "lower_mark_eV": -7.4, "upper_mark_eV": -0.7}, "Fe 3d": {"electrons_per_atom": 6.7, "centre_eV": -2.75, "lower_mark_eV": -5.0, "upper_mark_eV": -0.9}, "B 2p": {"electrons_per_atom": 2.8, "centre_eV": -3.9, "lower_mark_eV": -6.2, "upper_mark_eV": -1.3}}, "states_at_the_fermi_level_per_eV_per_atom": 0.48, "mean_states_per_eV_per_atom_in_ranges_from_the_fermi_level": {"−1.5 to 0 eV": 0.71, "−0.3 to 0 eV": 0.52, "0 to 0.3 eV": 0.49, "0 to 1.5 eV": 0.61}, "shares_at_the_fermi_level_percent": {"Fe 3d": 65, "Hf 5d": 15, "B 2p": 14, "the rest": 7}, "states_at_the_fermi_level_per_eV_per_atom_of_its_element": {"Hf 5d": 0.49, "Fe 3d": 0.55, "B 2p": 0.23}}, "structure": {"cell": {"a": 7.002, "c": 3.095}, "sites": [["Hf", "2a", 0, 0, 0], ["Fe", "8i", 0.1717, 0.5833, 0], ["B", "4f", 0.289, 0.289, 0]], "relaxed_in": "r²SCAN", "starting_structure": "a calculated one from the Alexandria database"}, "ground_state": {"method": "r²SCAN", "program": "our DFT code", "energy_above_hull_meV_per_atom": 152, "magnetic_order": "ferromagnetic"}, "notes_on_the_results": {"notes": ["Within 1.5 eV of the Fermi level the density of states, per eV and atom and averaged over about 0.1 eV, is highest (1.39) at the lower end of that range. Within 1.5 eV of the Fermi level it is lowest (0.48) at the Fermi level."]}, "run_times": {"this_property": ["Our DFT code, r²SCAN single point with density of states (14 atoms, 275 k-points, 2,100-point k-mesh for the density of states, spin-polarised): 53 s on 16 vCPUs (AMD EPYC)."]}}